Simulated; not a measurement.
{"formula": "C6H7NS", "space_group": "Pc", "property": "lattice thermal conductivity", "of": {"temperature_K": 600}, "method": {"name": "the phonons' Boltzmann equation with three-phonon, four-phonon and isotope scattering, and wave-like tunnelling between branches, on forces from r²SCAN+rVV10", "program": "The DFT code, phono3py 4.13 and FourPhonon 1.3, with our own scripts for the force constants", "known_error": "In our tests near 300 K, some in PBEsol, crystals that were too anharmonic for this method or had imaginary modes came out at 0.3 to 4 times the measured value."}, "notes": ["Wavevectors q are in the reciprocal axes of the conventional cell.", "The remaining notes are on the crystal's structure and ground state.", "In a crystal of molecules, the gap in r²SCAN+rVV10 was typically 35 to 45% narrower than by G₀W₀ in our tests."], "caution": "Some of these results are doubtful; see the notes after them.", "values": {"conductivity_W_per_m_K": null}, "structure": {"cell": {"a": 7.101, "b": 5.887, "c": 7.346, "beta": 105.24}, "sites": [["C", "2a", 0, 0.0612, 0], ["C", "2a", 0.0396, 0.4242, 0.8631], ["C", "2a", 0.1225, 0.2402, 0.9777], ["C", "2a", 0.7225, 0.2541, 0.8033], ["C", "2a", 0.8016, 0.068, 0.9135], ["C", "2a", 0.8405, 0.4321, 0.7766], ["H", "2a", 0.06, 0.0831, 0.5879], ["H", "2a", 0.1318, 0.4367, 0.3416], ["H", "2a", 0.458, 0.1159, 0.6493], ["H", "2a", 0.466, 0.4119, 0.6509], ["H", "2a", 0.4492, 0.2621, 0.8431], ["H", "2a", 0.7077, 0.0706, 0.4319], ["H", "2a", 0.779, 0.4231, 0.1898], ["N", "2a", 0.5124, 0.2629, 0.7263], ["S", "2a", 0.3732, 0.2348, 0.0926]], "relaxed_in": "r²SCAN+rVV10", "starting_structure": "a measured one from the Crystallography Open Database"}, "ground_state": {"method": "r²SCAN+rVV10", "program": "dft", "energy_above_hull_meV_per_atom": 145, "magnetic_order": "none"}, "notes_on_the_results": {"notes": ["The conductivity isn't settled, since the calculation gives its phonons a mean width of 19.4% of their frequencies, counting none as over 100%, which is too wide for the method, whose limit is 8%. That width may be the method's error, since the crystal has stiff bonds, with phonons up to 3172 cm⁻¹, and where such bonds swing, as in a molecular ion, this method can overstate four-phonon scattering. Without four-phonon scattering, whose calculated rates are unsure once they are so high, the mean width would be 2.8%. The fitted force constants give no imaginary phonon.", "Much of the heat would pass by tunnelling between modes, which this method overestimates in a crystal of weakly bound layers, chains or molecules. The solution itself came to 2.34 W/(m K), as a mean over directions. That and the figures below may be far off, and count as no values. In our tests, crystals that were too anharmonic mostly came out at 0.4 to 0.9 times their measured conductivities, but CuI at 4 times. The force constants were fitted to the forces in 142 randomly displaced supercells, with Born charges found by perturbation theory with r²SCAN.", "By direction, the solution came to 2.34 W/(m K) along a, 3.14 along b and 1.34 along c, and its principal values are 1.30, 2.57 and 3.14. The lowest lies 10° from c. The lowest isn't settled, since much of it is tunnelling between modes, which this method overestimates across weakly bound layers or chains. The middle principal value, 2.57, may be too high, since 68% of it is tunnelling between modes, which this method overestimates across weakly bound chains or molecules.", "The heat capacity is 2.50 MJ/(m³ K). In displacements as large as classical thermal motion's, the cubic forces are 17% of the harmonic ones. The strongest bonds set that figure, which says little of a loosely held atom. Over all the modes, most of which carry little heat, the phonons' widths are on average 19.4% of their frequencies, and would be 2.8% without four-phonon scattering. Four-phonon collisions make 28% of the scattering of those that carry the heat.", "Half of the heat is carried by phonons below 55 cm⁻¹, and nine tenths below 287, in a spectrum that reaches 3172 and whose widest gap runs from 1634 to 2560. Half is carried by free paths of over 3.0 nm, in modes that hold 1.1% of the heat capacity. Half is carried by phonons that are faster than 2.7 km/s, and half by those that live longer than 1.2 ps. These medians follow whichever modes still carry the heat, so more scattering can raise them.", "By frequency, in steps of 50 cm⁻¹ from zero, the shares of the heat are 39, 27, 6, 12, 4, 4 and 5%, with 3% above 350. By branch, counted from the lowest at each wavevector, the first 6 carry 8, 18, 27, 8, 4 and 1%, and the other 84 together 34%.", "These are the 8 modes with the largest shares of the heat on this mesh of 175 wavevectors, each with its number of equivalent wavevectors, its frequency, speed and lifetime, and their joint share: branch 3 at q = (0, 0, 1/5), ×2, 31 cm⁻¹, 4.3 km/s, 5.5 ps, 6.3%; branch 3 at q = (1/5, 0, −1/5), ×2, 42 cm⁻¹, 5.2 km/s, 3.7 ps, 6.2%; branch 3 at q = (0, 1/7, 0), ×2, 40 cm⁻¹, 4.6 km/s, 3.3 ps, 3.7%; branch 3 at q = (1/5, 1/7, −1/5), ×4, 55 cm⁻¹, 4.1 km/s, 2.0 ps, 3.5%; branch 3 at q = (0, 1/7, 1/5), ×4, 54 cm⁻¹, 4.2 km/s, 1.9 ps, 3.5%; branch 2 at q = (1/5, 1/7, 0), ×4, 37 cm⁻¹, 3.1 km/s, 3.2 ps, 3.2%; branch 2 at q = (0, 1/7, 0), ×2, 18 cm⁻¹, 2.2 km/s, 8.6 ps, 2.2%; branch 4 at q = (1/5, 0, 0), ×2, 62 cm⁻¹, 4.3 km/s, 1.7 ps, 2.1%. The modes nearest Γ also stand for the longer waves that the mesh misses, so their shares, and those of the lowest frequencies, depend on the mesh. The four-phonon rates are sampled at random, so the lifetime and share of a mode that is scattered mostly that way can be far off.", "It would be 18% higher without four-phonon scattering, the same with one isotope of each element, and the same by relaxation times, which treat every collision as resisting the flow. Tunnelling between modes gives 79% of it, or 1.9 W/(m K), which is left out of the shares of the heat above. Our own correction for the longest sound waves, which phono3py's mesh samples poorly, gives 3% of the conductivity. In grains of 100 nm, whose walls scatter every phonon, it is 2.30 W/(m K), or 98% as much. That includes 1.9 W/(m K) of tunnelling, which was calculated again with the walls' scattering added to the modes' widths. Of the heat in those grains, tunnelling aside, half is carried below 59 cm⁻¹ and nine tenths below 290, and the lowest three branches carry 51%. Tunnelling isn't calculated again for the mean values without four-phonon scattering and with one isotope of each element, but is held at 1.9 W/(m K).", "By the fitted force constants, the lowest optical mode at Γ is 58 cm⁻¹, moving the atoms mostly along b, with 48% of its kinetic energy on S, 23% on C and 20% on N; and the lowest mode of the waves that double the cell, at q = (1/2, 0, 0), is 28 cm⁻¹, moving the atoms mostly along c, with 52% of its kinetic energy on S, 22% on N and 19% on C. Under 40 cm⁻¹ the fit can be off by tens of cm⁻¹, and can hide a weak instability. A mode can be low because its atoms are heavy, so these shares needn't show which atom is held most loosely.", "At 600 K its phonons are strongly damped. Heat then also shifts their frequencies, which is left out, and can change the value by a third or more. The widths and the four-phonon share may be too high, and the conductivity too low, since the crystal has stiff bonds, with phonons up to 3172 cm⁻¹, and where such bonds swing, as in a molecular ion, this method can overstate four-phonon scattering. Hydrogen's zero-point motion is large, and its effect on the force constants is left out. In our test, r²SCAN gave LiH 1.5 times its measured conductivity, and NaH 3 times a pressed pellet's.", "In its harmonic spectrum, by frozen waves, a mode at Γ or on the zone's boundary is too soft, beside the calculation's noise, to be sure of its frequency or that it's real.", "The remaining notes are on the crystal's structure and ground state.", "Its volume ends 5% smaller than in the measured structure from which it began. The calculation leaves out thermal and zero-point expansion.", "Another structure of this formula, in space group P2_1/c, made of separate C₆H₇NS molecules whose atoms are bonded differently, lies 8 meV per atom below the crystal."]}, "run_times": {"this_property": ["Drawing of randomly displaced supercells: 11 s on 4 vCPUs (Intel Xeon).", "r²SCAN+rVV10 single point, 146 runs: from 4 s (90 atoms, 4 k-points) to 21 s (150 atoms, 4 k-points) on 16 vCPUs, summing to 22 min.", "r²SCAN DFPT permittivity and Born charges with their ground state (30 atoms, 54 k-points, further k-points of its own for the field's response): 25 s on 16 vCPUs (Intel Xeon).", "phono3py and FourPhonon, phonon Boltzmann transport with three-phonon scattering and randomly sampled four-phonon processes, after a fit of force constants to given forces (30 atoms, 175 three-phonon q-points): 16 min on 32 vCPUs (Intel Xeon).", "Together these used 15 vCPU-hours."]}}